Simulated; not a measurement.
{"formula": "Ba8Sr6Ir", "space_group": "R-3", "property": "Mössbauer parameters", "of": {"nucleus": "193Ir"}, "method": {"name": "r²SCAN", "program": "dft", "known_error": "These runs use the DFT code's usual PAW data, as the ground state did."}, "notes": ["The hyperfine field rests on the calculated magnetic order, leaves out its orbital and dipolar parts, which can be as large, and isn't given as a value. It has hardly been tested at this nucleus, and may be several times off.", "Spin–orbit coupling is left out, which can move the gradients at and beside Ir. In our tests it moved some heavy elements' by next to nothing, and Bi's in Bi₂Se₃ by over half.", "The gradients are those of the magnetic state, whose order, uneven filling of the orbitals or slight distortion can give a site a gradient or an asymmetry that the structure's symmetry forbids.", "The remaining notes are on the crystal's structure and ground state.", "r²SCAN can give a metal moments that are too large, or that the real one lacks, and can choose the wrong order."], "structure": {"cell": {"a": 11.827, "c": 21.984}, "sites": [["Ba", "6c", 0, 0, 0.2554], ["Ba", "18f", 0.046, 0.2296, 0.9205], ["Sr", "18f", 0.0575, 0.2368, 0.4194], ["Ir", "3a", 0, 0, 0]], "relaxed_in": "r²SCAN", "starting_structure": "a calculated one from the Alexandria database"}, "values": {"sites": {"Ir": {"isomer_shift_mm_per_s": 3.26, "quadrupole_splitting_mm_per_s": -0.76, "Vzz_1e21_V_per_m2": -4.92, "asymmetry": 0, "Vzz_axis": "along c", "contact_hyperfine_field_T": null}}}, "ground_state": {"method": "r²SCAN", "program": "dft", "energy_above_hull_meV_per_atom": null, "magnetic_order": "ferromagnetic", "kind_of_order_is_decided_in_this_method": false}, "notes_on_the_results": {"notes": ["The parameters are for atoms at rest. Velocities are for the γ ray of 73 keV. The splitting has the sign of eQVzz, for the ground level's tabulated quadrupole moment Q of +751 mb (Stone, IAEA, INDC(NDS)-0833, 2021).", "At Ir the calculation gives a contact hyperfine field of +37.4 T, counted as positive along the crystal's net spin moment.", "The isomer shift is against Ir metal, from the density at the nucleus by a straight line that is fitted to the measured shifts of 7 sites. So few sites make the known error itself unsure, and five of them are complex ions, which we calculated in salts of our own choice.", "The remaining notes are on the crystal's structure and ground state.", "We don't give the energy above the hull, which is in doubt."]}, "run_times": {"this_property": ["r²SCAN single point with electric field gradients (15 atoms, 324 k-points, spin-polarised): 6.6 min on 16 vCPUs (Intel Xeon).", "r²SCAN single point with electric field gradients on a coarser k-mesh as a check (15 atoms, 5×5×5 k-mesh, spin-polarised): 1.9 min on 16 vCPUs (Intel Xeon).", "Together these used 2.3 vCPU-hours."]}}